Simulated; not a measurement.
{"material": "amorphous Mg₀.₈Hf₀.₂O₁.₂ on GaN", "family": "amorphous insulators on GaN and silicon carbide", "design": {"channel": "GaN", "host": "Mg", "guest": "Hf", "share": 0.2, "nitrogen": 0}, "what": "one cell of amorphous Mg₀.₈Hf₀.₂O₁.₂", "formula": "Hf11Mg44O66", "method": "Quenched from the melt with the learned potential PET-MAD, which also gave the vibrations, and relaxed with its cell in r²SCAN (our DFT code). The gap with vibrations is from one snapshot, so its difference from the gap at rest is noisy. A gap is at Γ. It passes over one filled level for every 20 anions, and up to as many empty ones that are spread over fewer than ten atoms. The optical permittivity is from r²SCAN in VASP.", "check_against_measurements": {"summary": "Barriers for holes were compared with 18 photoemission values from three groups, mostly of simple oxides on GaN. A change of insulator within one group's values was 0.63 eV off, against 1.03 eV for predicting no change, but among the metal oxides alone it was hardly better than predicting no change. Barriers for electrons failed the same check (1.6 eV off, no better than no change), and oxynitrides, the interface's own dipole and the other properties are unchecked.", "properties": {"barrier for holes": {"bar": "missed, with an error in a change of 0.63 eV, where 0.5 was allowed and predicting no change gives 1.03", "least_change_taken_as_resolved": "0.65 eV"}}, "failed": {"barrier for electrons": "an error in a change of 1.63 eV, against a bar of 0.50 and 1.60 for predicting no change"}}, "known_limit": "Against 12 measured cases on GaN and SiC, ten of this method's conduction edges were within about 0.8 eV, as often high as low. MgO's was about 3 eV too low, and that of an oxide of Al and Ti 1.5 eV too high. So a change in the barrier for electrons between insulators was no better than predicting none.", "caveats": ["By our own rule, a cell is partly crystallised if its cations' strongest Bragg peak is over half a perfect crystal's. Glassy ones have 0.15 to 0.4 of it, and some lie between.", "The hybrid's gaps of these glasses can miss those of real films by about 2 eV either way. Silica's is 9.9 eV against a measured 8.9 (Afanas'ev and Stesmans, 2000), and MgO's barriers on GaN are 2.3 eV for holes and 0.1 for electrons, against a measured 1.2 and 2.8 (Supardan and colleagues, 2019)."], "quench_ps": 15.0, "partly_crystallised": false, "density_g_cm3": 4.661, "optical_permittivity_zz": 3.152, "gap_ev": {"r2scan": 3.887, "hse06": 4.848, "dielectric_dependent_pbe0": 6.208, "dielectric_dependent_pbe0_with_vibrations": 5.851}, "cations": {"Hf": {"anions_around": 5.909, "median_bond_angstrom": 2.106}, "Mg": {"anions_around": 4.591, "median_bond_angstrom": 2.011}}, "largest_force_left_ev_angstrom": 0.035, "structure_from_learned_potential": {"lattice_angstrom": [[11.339, 0.0, 0.0], [0.0, 11.339, 0.0], [0.0, 0.0, 11.339]], "sites_fractional": [["O", 0.9096, 0.9673, 0.0182], ["O", 0.2911, 0.7075, 0.4198], ["O", 0.2715, 0.0571, 0.7988], ["O", 0.1598, 0.8211, 0.816], ["O", 0.7506, 0.636, 0.1669], ["O", 0.5559, 0.4829, 0.0531], ["O", 0.3173, 0.1389, 0.5168], ["Mg", 0.8957, 0.6761, 0.2634], ["Mg", 0.5666, 0.6793, 0.7761], ["Mg", 0.93, 0.3394, 0.9736], ["O", 0.7167, 0.3701, 0.2507], ["O", 0.837, 0.6918, 0.4174], ["O", 0.8202, 0.2304, 0.904], ["O", 0.4575, 0.5025, 0.3185], ["Mg", 0.0083, 0.8932, 0.1541], ["O", 0.7346, 0.9683, 0.5356], ["Mg", 0.3183, 0.8823, 0.8119], ["Mg", 0.6741, 0.1512, 0.9544], ["Mg", 0.2288, 0.2865, 0.5559], ["Mg", 0.0045, 0.1207, 0.0874], ["O", 0.3543, 0.4888, 0.9087], ["Mg", 0.1022, 0.7101, 0.7049], ["Mg", 0.1942, 0.7482, 0.9721], ["Hf", 0.8892, 0.1025, 0.8084], ["Mg", 0.8249, 0.4691, 0.1715], ["Mg", 0.1332, 0.6192, 0.197], ["Mg", 0.0906, 0.0797, 0.3272], ["Mg", 0.0657, 0.4756, 0.7447], ["O", 0.0466, 0.764, 0.2659], ["Hf", 0.3583, 0.4912, 0.7272], ["Hf", 0.702, 0.6851, 0.5178], ["Mg", 0.7325, 0.1577, 0.5592], ["Mg", 0.3914, 0.7688, 0.5492], ["O", 0.1676, 0.494, 0.3454], ["Mg", 0.8456, 0.9989, 0.3786], ["Mg", 0.5572, 0.4024, 0.2097], ["Hf", 0.1831, 0.2197, 0.8262], ["O", 0.8179, 0.7161, 0.9312], ["O", 0.7289, 0.9044, 0.2867], ["O", 0.8188, 0.179, 0.4062], ["Mg", 0.5163, 0.1214, 0.1919], ["O", 0.9432, 0.285, 0.1449], ["Hf", 0.0496, 0.3784, 0.2782], ["O", 0.1101, 0.6113, 0.0207], ["O", 0.3127, 0.3102, 0.7289], ["Hf", 0.4922, 0.4429, 0.4826], ["Mg", 0.4843, 0.155, 0.4814], ["O", 0.2069, 0.5684, 0.6965], ["O", 0.4872, 0.9388, 0.8266], ["Mg", 0.3079, 0.4567, 0.2454], ["Mg", 0.7033, 0.4525, 0.6699], ["O", 0.8902, 0.1271, 0.6364], ["Hf", 0.1316, 0.8197, 0.4276], ["Hf", 0.5026, 0.8607, 0.0184], ["O", 0.5621, 0.2964, 0.4339], ["O", 0.4126, 0.0165, 0.0756], ["O", 0.682, 0.5513, 0.8122], ["O", 0.2973, 0.2388, 0.9601], ["Mg", 0.4009, 0.0974, 0.9172], ["O", 0.6829, 0.1366, 0.1315], ["O", 0.0847, 0.3701, 0.8821], ["Mg", 0.7701, 0.9854, 0.1392], ["Mg", 0.7408, 0.367, 0.4206], ["O", 0.8439, 0.4829, 0.9997], ["O", 0.3217, 0.4377, 0.5353], ["O", 0.3568, 0.7751, 0.9493], ["Mg", 0.6512, 0.7556, 0.2429], ["Mg", 0.4089, 0.6767, 0.2897], ["Hf", 0.958, 0.2737, 0.5344], ["Mg", 0.2022, 0.5624, 0.5017], ["O", 0.0021, 0.9466, 0.4635], ["O", 0.2424, 0.8904, 0.562], ["O", 0.1426, 0.8907, 0.0518], ["O", 0.5742, 0.1328, 0.6325], ["Mg", 0.1947, 0.4621, 0.9939], ["O", 0.9155, 0.4069, 0.4043], ["O", 0.7244, 0.0268, 0.8163], ["Hf", 0.6013, 0.9584, 0.687], ["O", 0.307, 0.6063, 0.1587], ["Mg", 0.9418, 0.5577, 0.5077], ["O", 0.9382, 0.0368, 0.2343], ["O", 0.4844, 0.9168, 0.5571], ["Mg", 0.061, 0.9364, 0.9008], ["O", 0.6765, 0.781, 0.6844], ["O", 0.9765, 0.5316, 0.2152], ["O", 0.6662, 0.9143, 0.0239], ["Mg", 0.9013, 0.9497, 0.605], ["O", 0.6495, 0.5187, 0.4882], ["Mg", 0.4914, 0.2525, 0.7292], ["O", 0.07, 0.6832, 0.5302], ["O", 0.112, 0.1925, 0.6553], ["Mg", 0.4509, 0.3478, 0.9861], ["O", 0.1596, 0.1178, 0.1689], ["Mg", 0.796, 0.8837, 0.9125], ["O", 0.786, 0.3249, 0.5895], ["O", 0.4955, 0.7698, 0.1687], ["O", 0.4346, 0.2843, 0.1634], ["O", 0.9319, 0.9257, 0.7741], ["O", 0.1857, 0.379, 0.1484], ["O", 0.49, 0.0451, 0.348], ["O", 0.5266, 0.2171, 0.894], ["O", 0.5234, 0.411, 0.6688], ["Mg", 0.9559, 0.6119, 0.9559], ["Mg", 0.799, 0.219, 0.2329], ["Mg", 0.2549, 0.9734, 0.1511], ["Mg", 0.8209, 0.661, 0.766], ["O", 0.0461, 0.1216, 0.9037], ["Hf", 0.6938, 0.5869, 0.9896], ["O", 0.9846, 0.6156, 0.7878], ["O", 0.4392, 0.6471, 0.6673], ["Mg", 0.2181, 0.0489, 0.6306], ["O", 0.8132, 0.5839, 0.6185], ["O", 0.5641, 0.7022, 0.9444], ["Mg", 0.4211, 0.6166, 0.0243], ["Mg", 0.2712, 0.2334, 0.1264], ["Mg", 0.6007, 0.9245, 0.4108], ["O", 0.5696, 0.7444, 0.4061], ["O", 0.0843, 0.2402, 0.4035], ["Mg", 0.345, 0.9857, 0.4335], ["O", 0.2174, 0.9466, 0.3226], ["O", 0.0463, 0.4171, 0.5883]]}, "structure_after_r2scan": {"lattice_angstrom": [[11.361, 0.113, 0.058], [0.113, 11.348, -0.043], [0.058, -0.043, 11.3]], "sites_fractional": [["O", 0.9074, 0.9656, 0.0143], ["O", 0.2926, 0.7056, 0.4211], ["O", 0.2722, 0.0565, 0.7983], ["O", 0.1617, 0.8194, 0.8169], ["O", 0.7507, 0.6362, 0.1666], ["O", 0.555, 0.4828, 0.0533], ["O", 0.3169, 0.1399, 0.5145], ["Mg", 0.8951, 0.6786, 0.2631], ["Mg", 0.5654, 0.6804, 0.7768], ["Mg", 0.9292, 0.3361, 0.9721], ["O", 0.7178, 0.3717, 0.2505], ["O", 0.8391, 0.6918, 0.4188], ["O", 0.8177, 0.2287, 0.9051], ["O", 0.4586, 0.5043, 0.3192], ["Mg", 0.0071, 0.892, 0.153], ["O", 0.736, 0.9692, 0.5358], ["Mg", 0.318, 0.8821, 0.8125], ["Mg", 0.6722, 0.1498, 0.954], ["Mg", 0.2282, 0.2894, 0.5578], ["Mg", 0.0087, 0.121, 0.0886], ["O", 0.3533, 0.4899, 0.9094], ["Mg", 0.0994, 0.711, 0.7065], ["Mg", 0.1944, 0.7483, 0.9739], ["Hf", 0.8885, 0.0991, 0.8099], ["Mg", 0.8271, 0.4685, 0.1723], ["Mg", 0.1323, 0.6157, 0.1971], ["Mg", 0.0905, 0.0776, 0.3274], ["Mg", 0.0658, 0.476, 0.7442], ["O", 0.047, 0.764, 0.2653], ["Hf", 0.3577, 0.4918, 0.7279], ["Hf", 0.7034, 0.6832, 0.5183], ["Mg", 0.7335, 0.1575, 0.5607], ["Mg", 0.3928, 0.769, 0.5491], ["O", 0.1674, 0.491, 0.348], ["Mg", 0.847, 0.9993, 0.3766], ["Mg", 0.5584, 0.4026, 0.2097], ["Hf", 0.1826, 0.2196, 0.8269], ["O", 0.8143, 0.7149, 0.9319], ["O", 0.7326, 0.9027, 0.2849], ["O", 0.8182, 0.1787, 0.4054], ["Mg", 0.5162, 0.1229, 0.1928], ["O", 0.9444, 0.2857, 0.145], ["Hf", 0.0504, 0.3772, 0.2789], ["O", 0.1086, 0.613, 0.0206], ["O", 0.3113, 0.311, 0.7292], ["Hf", 0.4929, 0.4432, 0.4824], ["Mg", 0.4837, 0.1556, 0.4804], ["O", 0.2055, 0.5679, 0.6971], ["O", 0.4867, 0.9386, 0.8276], ["Mg", 0.3099, 0.4556, 0.2454], ["Mg", 0.7013, 0.4528, 0.6688], ["O", 0.8919, 0.1261, 0.6379], ["Hf", 0.1336, 0.8196, 0.4268], ["Hf", 0.5017, 0.8621, 0.0204], ["O", 0.5612, 0.2959, 0.4317], ["O", 0.4118, 0.0203, 0.0763], ["O", 0.6816, 0.5509, 0.8121], ["O", 0.2964, 0.2401, 0.9599], ["Mg", 0.402, 0.0975, 0.9156], ["O", 0.682, 0.138, 0.1319], ["O", 0.0833, 0.3708, 0.8819], ["Mg", 0.7689, 0.9855, 0.1372], ["Mg", 0.7418, 0.3659, 0.4211], ["O", 0.8451, 0.4817, 0.9989], ["O", 0.3234, 0.4375, 0.5356], ["O", 0.356, 0.7792, 0.9537], ["Mg", 0.6498, 0.7566, 0.2428], ["Mg", 0.4078, 0.6761, 0.2887], ["Hf", 0.9586, 0.2728, 0.5355], ["Mg", 0.2047, 0.564, 0.502], ["O", 0.0037, 0.949, 0.4606], ["O", 0.2428, 0.8922, 0.5597], ["O", 0.1414, 0.8942, 0.0515], ["O", 0.573, 0.1326, 0.6316], ["Mg", 0.193, 0.4618, 0.9921], ["O", 0.9146, 0.4061, 0.4052], ["O", 0.7233, 0.0263, 0.8146], ["Hf", 0.6005, 0.9589, 0.6868], ["O", 0.3066, 0.606, 0.1595], ["Mg", 0.9446, 0.5569, 0.5068], ["O", 0.9391, 0.037, 0.2317], ["O", 0.4852, 0.9163, 0.5578], ["Mg", 0.0603, 0.9355, 0.9], ["O", 0.6758, 0.7807, 0.6842], ["O", 0.9763, 0.5315, 0.2174], ["O", 0.6639, 0.9159, 0.0235], ["Mg", 0.9023, 0.9493, 0.6028], ["O", 0.6488, 0.5182, 0.4905], ["Mg", 0.4912, 0.2535, 0.7297], ["O", 0.0705, 0.6855, 0.5304], ["O", 0.1123, 0.194, 0.6562], ["Mg", 0.4496, 0.3485, 0.9872], ["O", 0.1613, 0.12, 0.1708], ["Mg", 0.7937, 0.8819, 0.9106], ["O", 0.7857, 0.3234, 0.5909], ["O", 0.4938, 0.7724, 0.1711], ["O", 0.4322, 0.2881, 0.1659], ["O", 0.9331, 0.9228, 0.7718], ["O", 0.1856, 0.3813, 0.1475], ["O", 0.4925, 0.0442, 0.3472], ["O", 0.5257, 0.2171, 0.894], ["O", 0.5228, 0.4108, 0.6696], ["Mg", 0.9546, 0.6114, 0.9565], ["Mg", 0.7995, 0.2189, 0.2315], ["Mg", 0.2549, 0.9736, 0.1495], ["Mg", 0.8193, 0.6593, 0.7657], ["O", 0.0454, 0.1218, 0.9043], ["Hf", 0.693, 0.585, 0.9903], ["O", 0.9832, 0.6166, 0.7878], ["O", 0.4386, 0.6467, 0.6681], ["Mg", 0.2201, 0.0507, 0.629], ["O", 0.8141, 0.5809, 0.6178], ["O", 0.563, 0.7023, 0.946], ["Mg", 0.4208, 0.6172, 0.0245], ["Mg", 0.2715, 0.2335, 0.1266], ["Mg", 0.6039, 0.9245, 0.4116], ["O", 0.5729, 0.7449, 0.4068], ["O", 0.0828, 0.238, 0.4017], ["Mg", 0.3467, 0.9855, 0.431], ["O", 0.22, 0.9435, 0.3207], ["O", 0.0468, 0.4155, 0.5882]]}, "run_times": ["r²SCAN and HSE06 on the channel's crystal in our DFT code (4 atoms): 11 s on 16 vCPUs (Intel Xeon).", "melt, quench and vibrations of the glass with PET-MAD, 6 runs (121 atoms): 2,111 to 2,794 s each on 4 vCPUs (AMD EPYC).", "r²SCAN relaxation of the glass in our DFT code, 6 runs (121 atoms): 128 to 686 s each on 16 vCPUs (AMD EPYC, Intel Xeon).", "levels of the glass in our DFT code, once with HSE06 and twice with dielectric-dependent PBE0, 6 runs (121 atoms): 360 to 688 s each on 16 vCPUs (AMD EPYC, Intel Xeon).", "melt and quench of the insulator on the channel with PET-MAD, 10 runs (309 atoms): 792 to 7,498 s each on 16 vCPUs (AMD EPYC, Intel Xeon).", "r²SCAN relaxation of the stack in our DFT code, 10 runs (399 atoms): 351 to 1,493 s each on 16 vCPUs (AMD EPYC, Intel Xeon)."]}